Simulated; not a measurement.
{"formula": "Gd3Si2S8Br", "space_group": "C2/c", "property": "a calculation that gave no result", "of": {"calculation": "magnetocrystalline anisotropy", "settings": {"functional": "r2SCAN", "self-consistent": true}}, "method": {"name": "magnetocrystalline anisotropy, for the crystal as relaxed in r²SCAN", "program": "dft"}, "notes": ["The remaining notes are on the crystal's structure and ground state.", "The gap in r²SCAN is typically 20 to 30% too narrow, by our tests.", "r²SCAN can choose the wrong magnetic order, or give one to a crystal that really has none."], "caution": "The crystal's structure or ground state is in some doubt; see the notes after the results.", "structure": {"cell": {"a": 15.744, "b": 7.526, "c": 10.809, "beta": 100.19}, "sites": [["Gd", "4e", 0, 0.1335, 0.25], ["Gd", "8f", 0.2011, 0.3747, 0.6801], ["Si", "8f", 0.1569, 0.0372, 0.0227], ["S", "8f", 0.0678, 0.1693, 0.5315], ["S", "8f", 0.1421, 0.2559, 0.1398], ["S", "8f", 0.1442, 0.0959, 0.8293], ["S", "8f", 0.2175, 0.4352, 0.4121], ["Br", "4e", 0, 0.5139, 0.25]], "relaxed_in": "r²SCAN", "starting_structure": "a measured one from the Crystallography Open Database"}, "ground_state": {"method": "r²SCAN", "program": "dft", "energy_above_hull_meV_per_atom": 4, "magnetic_order": "antiferromagnetic", "kind_of_order_is_decided_in_this_method": false}, "notes_on_the_results": {"notes": ["The anisotropy is not settled, since the spins' response to spin–orbit coupling comes out unstable. An unstable response may be the method's fault, or the calculated collinear order may be no minimum.", "The remaining notes are on the crystal's structure and ground state.", "The magnetic order is undecided, since the lowest states are too close to rank with confidence."]}, "run_times": {"this_calculation": ["r²SCAN single point with force-theorem magnetic anisotropy, stopped by an error, 3 runs (28 atoms, 18 k-points, spin-polarised): 3.2 to 6.1 min each on 16 vCPUs (AMD EPYC), summing to 13 min."]}}